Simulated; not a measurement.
{"formula": "Li2Sr2ZrS5", "space_group": "C2/m", "property": "orbital make-up of the electronic states", "method": {"name": "r²SCAN, with Löwdin's projections of the states", "program": "our DFT code", "known_error": "In our tests on 61 crystals, our DFT code and VASP agreed within 0.05 eV on a centre and 1 point on a share nine times in ten, but another choice of orbitals often changes a share by 10 to 60% of itself, and typically moves a centre by 0.1 eV, or by 0.3 for an early metal's d and 0.7 for a metal's p."}, "notes": ["Our DFT code projects the states on free atoms' orbitals, made orthogonal by Löwdin's method, and our own script averages over energy, so counts and shares are approximate.", "A shell's centre is the mean energy of the middle 80% of its filled states, over all its element's atoms, and its marks are the means around their 10% and 90% points. Its count includes its share of the bonds, so a formally empty shell has one too.", "Energies are from the valence-band top, and states are counted down to −17 eV. A shell may have gaps between its marks, so its centre is a mean and needn't be a level. Weight in a distant band can pull a mark far out, and the centre too.", "The shares of the highest filled and the lowest empty state are means over any states that are degenerate with them. Those within 0.3 eV can differ, since a flatter band nearby can outweigh that state.", "The rest of the states lies in shells that aren't named, such as most elements' outer s, or in no orbital, as between the atoms. Most metals' empty p shells aren't projected on, so their neighbours' counts and shares take in part of that weight.", "The empty d shell of Sr is projected on for the shares, and not for the counts.", "The d shell of Sr is wide enough to take in part of the neighbours' states, so its weight in the filled states can be too high.", "The remaining notes are on the crystal's structure and ground state.", "The gap in r²SCAN is typically 20 to 30% too narrow, by our tests."], "values": {"filled_shells": {"Zr 4d": {"electrons_per_atom": 2.5, "centre_eV": null, "lower_mark_eV": null, "upper_mark_eV": -1.6}, "S 3p": {"electrons_per_atom": 5.2, "centre_eV": -1.87, "lower_mark_eV": -3.4, "upper_mark_eV": -0.6}}, "shares_within_0.3_eV_of_the_valence_band_top_percent": {"S 3p": 94, "Sr 4d": 4, "Zr 4d": 1, "the rest": 2}, "shares_within_0.3_eV_of_the_conduction_band_bottom_percent": {"Zr 4d": 72, "S 3p": 11, "Sr 4d": 9, "the rest": 8}, "shares_of_the_highest_filled_state_percent": {"S 3p": 96, "Sr 4d": 2, "the rest": 2}, "shares_of_the_lowest_empty_state_percent": {"Zr 4d": 70, "Sr 4d": 14, "S 3p": 7, "the rest": 9}}, "structure": {"cell": {"a": 13.219, "b": 3.91, "c": 9.733, "beta": 120.7}, "sites": [["Li", "4i", 0.409, 0, 0.6553], ["Sr", "4i", 0.1678, 0, 0.7313], ["Zr", "2a", 0, 0, 0], ["S", "2d", 0, 0.5, 0.5], ["S", "4i", 0.1678, 0, 0.2872], ["S", "4i", 0.3976, 0, 0.066]], "relaxed_in": "r²SCAN", "starting_structure": "a calculated one, made by putting other elements into a structure from the Materials Project or the Crystallography Open Database and relaxing it with the learned potential PET-OMat"}, "ground_state": {"method": "r²SCAN", "program": "our DFT code", "energy_above_hull_meV_per_atom": 25, "magnetic_order": "none"}, "notes_on_the_results": {"notes": ["Part of Zr 4d lies far down, among the s bands, which pull its lower mark down to −9.7 eV, and can pull its centre too, which comes out at −3.32 eV, so neither is given as a value."]}, "run_times": {"this_property": ["Our DFT code, r²SCAN single point with density of states, 2 runs (10 atoms, 7×7×7 k-mesh, 15×15×15 k-mesh for the density of states): 85 s to 2.1 min each on 16 vCPUs (Intel Xeon).", "Of these, the runs added for the analysis of the shells (methods run: r²SCAN) used 23 vCPU-minutes.", "Of these, the runs added for the analysis of the band edges (methods run: r²SCAN) used 34 vCPU-minutes.", "A calculation may also rest on runs that weren't added for it."]}}